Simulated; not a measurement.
{"formula": "SrSnF6", "space_group": "Fm-3m", "property": "elastic stiffness", "method": {"name": "r²SCAN, from the stresses under strains of about 1% with the atoms relaxed, at 0 K", "program": "dft", "known_error": "In our tests of r²SCAN on semiconductors and insulators without moments, the bulk modulus was typically 6% from the measured one (167 crystals), and the shear modulus 4%, mostly too high (57)."}, "notes": ["The constants are the independent ones, in Voigt's notation.", "The first three moduli are a polycrystal's, as Hill's means of Reuss's and Voigt's bounds, and they give the sound speeds and the Debye temperature. The hydrostatic bulk modulus is a single crystal's, in the limit of zero pressure. The minimum conductivity is Cahill's estimate of what vibrations alone would carry in the same solid fully disordered, at high temperature, and isn't the crystal's.", "An elastically stable crystal can still have unstable vibrations.", "The values leave out spin–orbit coupling.", "The remaining notes are on the crystal's structure and ground state.", "The gap of a halide in r²SCAN is typically 25 to 35% too narrow, by our tests."], "caution": "Some of these results are doubtful; see the notes after them.", "structure": {"cell": {"a": 8.756}, "sites": [["Sr", "4a", 0, 0, 0], ["Sn", "4b", 0.5, 0.5, 0.5], ["F", "24e", 0.275, 0, 0]], "relaxed_in": "r²SCAN", "starting_structure": "a calculated one, made by putting other elements into a structure from the Materials Project or the Crystallography Open Database and relaxing it with the learned potential PET-OMat"}, "values": {"bulk_modulus_GPa": 51.9, "shear_modulus_GPa": 19.2, "young_modulus_GPa": 51.3, "poisson_ratio": 0.34, "elastically_stable": true, "elastic_constants_GPa": {"C11": 138, "C12": 8.8, "C44": 5.8}, "density_g_per_cm3": 3.17, "hydrostatic_bulk_modulus_GPa": 51.9, "bulk_modulus_bounds_GPa": [51.9, 51.9], "shear_modulus_bounds_GPa": [9.1, 29.3], "universal_anisotropy_index": 11, "bulk_over_shear_modulus": 2.7, "young_moduli_along_x_y_z_GPa": [137, 137, 137], "linear_compressibilities_along_x_y_z_per_TPa": [6.43, 6.43, 6.43], "longitudinal_sound_speed_km_per_s": 4.95, "transverse_sound_speed_km_per_s": 2.46, "mean_sound_speed_km_per_s": 2.76, "debye_temperature_K": 298, "minimum_lattice_thermal_conductivity_W_per_m_K": 0.72}, "ground_state": {"method": "r²SCAN", "program": "dft", "energy_above_hull_meV_per_atom": 16, "magnetic_order": "none"}, "notes_on_the_results": {"notes": ["The crystal is so anisotropic that its polycrystal's shear modulus, and what follows from that, is only a rough guide.", "The remaining notes are on the crystal's structure and ground state.", "The crystal lies 16 meV per atom above another structure of this formula, one from our own calculations in space group P4_2/m."]}, "run_times": {"this_property": ["r²SCAN relaxation in a fixed cell for the elastic constants, 2 runs (8 atoms, 5×5×5 k-mesh, 3 steps): 13 to 14 s each on 4 vCPUs (AMD EPYC)."]}}